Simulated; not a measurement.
{"series": "A molecule breaks one of a surface atom's bonds (the etchant: HF; the proton's relay: none; the surface: Si(100)-(2×1), with one H on each dimer atom; the site: 1; the bond: to *SiH (a dimer bond); the atom's end groups: F; the atom's bonds to the solid: 3)", "what_changes": "the reacting element", "about": "These values are gathered from the members' own records, and the series may have further members that aren't given here. A pair of members is compared in the methods that have both. The methods disagree on it if two put it in opposite orders, each by more than any stated margin, and it's otherwise too close to tell if one is within that margin. Signs are counted likewise. A percentage is null where the mean size is within the margin. Agreement between methods doesn't show that they're right.", "quantities": [{"quantity": "the barrier from the lowest earlier minimum on the surface to the saddle, in eV", "methods_and_checks": ["Plane-wave PAW DFT on slabs in the DFT code, with no zero-point terms. A learned potential proposed the structures, r²SCAN+rVV10 converged them, and any other method is a single point on those. Where 17 saddles from the same search were set against experiments, mostly for small molecules on silicon and metals, r²SCAN+rVV10's energy from the gas was off by 0.38 eV on average (70% of their mean size), and too low in 16. Against seven measured activation energies of eliminations from silanes, halodisilanes and germanes in the gas, r²SCAN+rVV10 with zero-point terms was off by 0.18 eV on average (8%), and missed our mark on the changes between like reactions (0.28 eV off, or about 100% of their mean size). On those molecules ωB97M-V (7%) and CCSD(T) (5%) met our marks. The highest step of one atom's removal didn't predict the measured activation energies of eight whole etches of Si and SiO₂, and missed our mark. Three of those, all by halogens or their atoms, had a stage for which no path to a stable product was found, and the other five were off by 0.8 eV on average (about 80%). RPBE has no dispersion term, so can put a state that dispersion binds, as it does a large adsorbed molecule, far too high. The methods' agreement is therefore also counted without it. A value “on a cluster” is a hybrid's on the slab, corrected to the named method on a cluster that is cut from it, and so isn't independent of that hybrid's."], "members": [{"member": "Ge", "note": "Its own record lists a doubt.", "r²SCAN+rVV10": 1.63, "CCSD(T) on a cluster": 1.95, "HSE06-D3(BJ)": 1.7, "rev-vdW-DF2": 1.53, "RPBE": 1.58, "ωB97M-V": 1.82}, {"member": "Si", "note": "Its own record lists a doubt.", "r²SCAN+rVV10": 1.46, "CCSD(T) on a cluster": 1.74, "HSE06-D3(BJ)": 1.55, "rev-vdW-DF2": 1.4, "RPBE": 1.48, "ωB97M-V": 1.61}], "agreement": {"margin": 0.03, "all methods but CCSD(T) on a cluster and RPBE": {"on_each_member's_sign": {"agree": 2, "disagree": 0}, "on_each_pair's_order": {"agree": 1, "disagree": 0}}, "all methods": {"on_each_member's_sign": {"agree": 2, "disagree": 0}, "on_each_pair's_order": {"agree": 1, "disagree": 0}}, "HSE06-D3(BJ) against r²SCAN+rVV10": {"on_each_member's_sign": {"agree": 2, "disagree": 0}, "on_each_pair's_order": {"agree": 1, "disagree": 0}, "mean_difference": 0.08, "mean_absolute_difference_as_percent_of_the_mean_size": 5.2, "mean_absolute_difference_in_changes_between_members_as_percent_of_their_mean_size": 11.8}, "rev-vdW-DF2 against r²SCAN+rVV10": {"on_each_member's_sign": {"agree": 2, "disagree": 0}, "on_each_pair's_order": {"agree": 1, "disagree": 0}, "mean_difference": -0.08, "mean_absolute_difference_as_percent_of_the_mean_size": 5.2, "mean_absolute_difference_in_changes_between_members_as_percent_of_their_mean_size": 23.5}, "ωB97M-V against r²SCAN+rVV10": {"on_each_member's_sign": {"agree": 2, "disagree": 0}, "on_each_pair's_order": {"agree": 1, "disagree": 0}, "mean_difference": 0.17, "mean_absolute_difference_as_percent_of_the_mean_size": 11.0, "mean_absolute_difference_in_changes_between_members_as_percent_of_their_mean_size": 23.5}, "CCSD(T) on a cluster against r²SCAN+rVV10": {"on_each_member's_sign": {"agree": 2, "disagree": 0}, "on_each_pair's_order": {"agree": 1, "disagree": 0}, "mean_difference": 0.3, "mean_absolute_difference_as_percent_of_the_mean_size": 19.4, "mean_absolute_difference_in_changes_between_members_as_percent_of_their_mean_size": 23.5}, "RPBE against r²SCAN+rVV10": {"on_each_member's_sign": {"agree": 2, "disagree": 0}, "on_each_pair's_order": {"agree": 1, "disagree": 0}, "mean_difference": -0.015, "mean_absolute_difference_as_percent_of_the_mean_size": 2.3, "mean_absolute_difference_in_changes_between_members_as_percent_of_their_mean_size": 41.2}}}, {"quantity": "the largest rise on the whole way from the reactants to the products, any desorption included, in eV", "methods_and_checks": ["Plane-wave PAW DFT on slabs in the DFT code, with no zero-point terms. A learned potential proposed the structures, r²SCAN+rVV10 converged them, and any other method is a single point on those. Where 17 saddles from the same search were set against experiments, mostly for small molecules on silicon and metals, r²SCAN+rVV10's energy from the gas was off by 0.38 eV on average (70% of their mean size), and too low in 16. Against seven measured activation energies of eliminations from silanes, halodisilanes and germanes in the gas, r²SCAN+rVV10 with zero-point terms was off by 0.18 eV on average (8%), and missed our mark on the changes between like reactions (0.28 eV off, or about 100% of their mean size). On those molecules ωB97M-V (7%) and CCSD(T) (5%) met our marks. The highest step of one atom's removal didn't predict the measured activation energies of eight whole etches of Si and SiO₂, and missed our mark. Three of those, all by halogens or their atoms, had a stage for which no path to a stable product was found, and the other five were off by 0.8 eV on average (about 80%). RPBE has no dispersion term, so can put a state that dispersion binds, as it does a large adsorbed molecule, far too high. The methods' agreement is therefore also counted without it. A value “on a cluster” is a hybrid's on the slab, corrected to the named method on a cluster that is cut from it, and so isn't independent of that hybrid's."], "members": [{"member": "Ge", "note": "Its own record lists a doubt.", "r²SCAN+rVV10": 1.63, "CCSD(T) on a cluster": 1.95, "HSE06-D3(BJ)": 1.7, "rev-vdW-DF2": 1.53, "RPBE": 1.58, "ωB97M-V": 1.82}, {"member": "Si", "note": "Its own record lists a doubt.", "r²SCAN+rVV10": 1.46, "CCSD(T) on a cluster": 1.74, "HSE06-D3(BJ)": 1.55, "rev-vdW-DF2": 1.4, "RPBE": 1.48, "ωB97M-V": 1.61}], "agreement": {"margin": 0.03, "all methods but CCSD(T) on a cluster and RPBE": {"on_each_member's_sign": {"agree": 2, "disagree": 0}, "on_each_pair's_order": {"agree": 1, "disagree": 0}}, "all methods": {"on_each_member's_sign": {"agree": 2, "disagree": 0}, "on_each_pair's_order": {"agree": 1, "disagree": 0}}, "HSE06-D3(BJ) against r²SCAN+rVV10": {"on_each_member's_sign": {"agree": 2, "disagree": 0}, "on_each_pair's_order": {"agree": 1, "disagree": 0}, "mean_difference": 0.08, "mean_absolute_difference_as_percent_of_the_mean_size": 5.2, "mean_absolute_difference_in_changes_between_members_as_percent_of_their_mean_size": 11.8}, "rev-vdW-DF2 against r²SCAN+rVV10": {"on_each_member's_sign": {"agree": 2, "disagree": 0}, "on_each_pair's_order": {"agree": 1, "disagree": 0}, "mean_difference": -0.08, "mean_absolute_difference_as_percent_of_the_mean_size": 5.2, "mean_absolute_difference_in_changes_between_members_as_percent_of_their_mean_size": 23.5}, "ωB97M-V against r²SCAN+rVV10": {"on_each_member's_sign": {"agree": 2, "disagree": 0}, "on_each_pair's_order": {"agree": 1, "disagree": 0}, "mean_difference": 0.17, "mean_absolute_difference_as_percent_of_the_mean_size": 11.0, "mean_absolute_difference_in_changes_between_members_as_percent_of_their_mean_size": 23.5}, "CCSD(T) on a cluster against r²SCAN+rVV10": {"on_each_member's_sign": {"agree": 2, "disagree": 0}, "on_each_pair's_order": {"agree": 1, "disagree": 0}, "mean_difference": 0.3, "mean_absolute_difference_as_percent_of_the_mean_size": 19.4, "mean_absolute_difference_in_changes_between_members_as_percent_of_their_mean_size": 23.5}, "RPBE against r²SCAN+rVV10": {"on_each_member's_sign": {"agree": 2, "disagree": 0}, "on_each_pair's_order": {"agree": 1, "disagree": 0}, "mean_difference": -0.015, "mean_absolute_difference_as_percent_of_the_mean_size": 2.3, "mean_absolute_difference_in_changes_between_members_as_percent_of_their_mean_size": 41.2}}}, {"quantity": "the saddle's energy from the gas, in eV", "methods_and_checks": ["Plane-wave PAW DFT on slabs in the DFT code, with no zero-point terms. A learned potential proposed the structures, r²SCAN+rVV10 converged them, and any other method is a single point on those. Where 17 saddles from the same search were set against experiments, mostly for small molecules on silicon and metals, r²SCAN+rVV10's energy from the gas was off by 0.38 eV on average (70% of their mean size), and too low in 16. Against seven measured activation energies of eliminations from silanes, halodisilanes and germanes in the gas, r²SCAN+rVV10 with zero-point terms was off by 0.18 eV on average (8%), and missed our mark on the changes between like reactions (0.28 eV off, or about 100% of their mean size). On those molecules ωB97M-V (7%) and CCSD(T) (5%) met our marks. The highest step of one atom's removal didn't predict the measured activation energies of eight whole etches of Si and SiO₂, and missed our mark. Three of those, all by halogens or their atoms, had a stage for which no path to a stable product was found, and the other five were off by 0.8 eV on average (about 80%). RPBE has no dispersion term, so can put a state that dispersion binds, as it does a large adsorbed molecule, far too high. The methods' agreement is therefore also counted without it. A value “on a cluster” is a hybrid's on the slab, corrected to the named method on a cluster that is cut from it, and so isn't independent of that hybrid's."], "members": [{"member": "Ge", "note": "Its own record lists a doubt.", "r²SCAN+rVV10": 1.07, "CCSD(T) on a cluster": 1.44, "HSE06-D3(BJ)": 1.22, "rev-vdW-DF2": 1.02, "RPBE": 1.39, "ωB97M-V": 1.28}, {"member": "Si", "note": "Its own record lists a doubt.", "r²SCAN+rVV10": 1.08, "CCSD(T) on a cluster": 1.39, "HSE06-D3(BJ)": 1.22, "rev-vdW-DF2": 1.06, "RPBE": 1.42, "ωB97M-V": 1.23}], "agreement": {"margin": 0.03, "all methods but CCSD(T) on a cluster and RPBE": {"on_each_member's_sign": {"agree": 2, "disagree": 0}, "on_each_pair's_order": {"agree": 0, "disagree": 1}}, "all methods": {"on_each_member's_sign": {"agree": 2, "disagree": 0}, "on_each_pair's_order": {"agree": 0, "disagree": 1}}, "HSE06-D3(BJ) against r²SCAN+rVV10": {"on_each_member's_sign": {"agree": 2, "disagree": 0}, "on_each_pair's_order": {"agree": 0, "disagree": 0, "too_close_to_tell": 1}, "mean_difference": 0.145, "mean_absolute_difference_as_percent_of_the_mean_size": 13.5, "mean_absolute_difference_in_changes_between_members_as_percent_of_their_mean_size": null}, "rev-vdW-DF2 against r²SCAN+rVV10": {"on_each_member's_sign": {"agree": 2, "disagree": 0}, "on_each_pair's_order": {"agree": 0, "disagree": 0, "too_close_to_tell": 1}, "mean_difference": -0.035, "mean_absolute_difference_as_percent_of_the_mean_size": 3.3, "mean_absolute_difference_in_changes_between_members_as_percent_of_their_mean_size": null}, "ωB97M-V against r²SCAN+rVV10": {"on_each_member's_sign": {"agree": 2, "disagree": 0}, "on_each_pair's_order": {"agree": 0, "disagree": 0, "too_close_to_tell": 1}, "mean_difference": 0.18, "mean_absolute_difference_as_percent_of_the_mean_size": 16.7, "mean_absolute_difference_in_changes_between_members_as_percent_of_their_mean_size": null}, "CCSD(T) on a cluster against r²SCAN+rVV10": {"on_each_member's_sign": {"agree": 2, "disagree": 0}, "on_each_pair's_order": {"agree": 0, "disagree": 0, "too_close_to_tell": 1}, "mean_difference": 0.34, "mean_absolute_difference_as_percent_of_the_mean_size": 31.6, "mean_absolute_difference_in_changes_between_members_as_percent_of_their_mean_size": null}, "RPBE against r²SCAN+rVV10": {"on_each_member's_sign": {"agree": 2, "disagree": 0}, "on_each_pair's_order": {"agree": 0, "disagree": 0, "too_close_to_tell": 1}, "mean_difference": 0.33, "mean_absolute_difference_as_percent_of_the_mean_size": 30.7, "mean_absolute_difference_in_changes_between_members_as_percent_of_their_mean_size": null}}}, {"quantity": "the adsorption energy, in eV", "methods_and_checks": ["Plane-wave PAW DFT on slabs in the DFT code, with no zero-point terms. A learned potential proposed the structures, r²SCAN+rVV10 converged them, and any other method is a single point on those. Where 17 saddles from the same search were set against experiments, mostly for small molecules on silicon and metals, r²SCAN+rVV10's energy from the gas was off by 0.38 eV on average (70% of their mean size), and too low in 16. Against seven measured activation energies of eliminations from silanes, halodisilanes and germanes in the gas, r²SCAN+rVV10 with zero-point terms was off by 0.18 eV on average (8%), and missed our mark on the changes between like reactions (0.28 eV off, or about 100% of their mean size). On those molecules ωB97M-V (7%) and CCSD(T) (5%) met our marks. The highest step of one atom's removal didn't predict the measured activation energies of eight whole etches of Si and SiO₂, and missed our mark. Three of those, all by halogens or their atoms, had a stage for which no path to a stable product was found, and the other five were off by 0.8 eV on average (about 80%). RPBE has no dispersion term, so can put a state that dispersion binds, as it does a large adsorbed molecule, far too high. The methods' agreement is therefore also counted without it. A value “on a cluster” is a hybrid's on the slab, corrected to the named method on a cluster that is cut from it, and so isn't independent of that hybrid's."], "members": [{"member": "Ge", "note": "Its own record lists a doubt.", "r²SCAN+rVV10": -0.56, "CCSD(T) on a cluster": -0.51, "HSE06-D3(BJ)": -0.48, "rev-vdW-DF2": -0.51, "RPBE": -0.2, "ωB97M-V": -0.54}, {"member": "Si", "note": "Its own record lists a doubt.", "r²SCAN+rVV10": -0.39, "CCSD(T) on a cluster": -0.35, "HSE06-D3(BJ)": -0.33, "rev-vdW-DF2": -0.34, "RPBE": -0.07, "ωB97M-V": -0.38}], "agreement": {"margin": 0.03, "all methods but CCSD(T) on a cluster and RPBE": {"on_each_member's_sign": {"agree": 2, "disagree": 0}, "on_each_pair's_order": {"agree": 1, "disagree": 0}}, "all methods": {"on_each_member's_sign": {"agree": 2, "disagree": 0}, "on_each_pair's_order": {"agree": 1, "disagree": 0}}, "HSE06-D3(BJ) against r²SCAN+rVV10": {"on_each_member's_sign": {"agree": 2, "disagree": 0}, "on_each_pair's_order": {"agree": 1, "disagree": 0}, "mean_difference": 0.07, "mean_absolute_difference_as_percent_of_the_mean_size": 14.7, "mean_absolute_difference_in_changes_between_members_as_percent_of_their_mean_size": 11.8}, "rev-vdW-DF2 against r²SCAN+rVV10": {"on_each_member's_sign": {"agree": 2, "disagree": 0}, "on_each_pair's_order": {"agree": 1, "disagree": 0}, "mean_difference": 0.05, "mean_absolute_difference_as_percent_of_the_mean_size": 10.5, "mean_absolute_difference_in_changes_between_members_as_percent_of_their_mean_size": 0.0}, "ωB97M-V against r²SCAN+rVV10": {"on_each_member's_sign": {"agree": 2, "disagree": 0}, "on_each_pair's_order": {"agree": 1, "disagree": 0}, "mean_difference": 0.015, "mean_absolute_difference_as_percent_of_the_mean_size": 3.2, "mean_absolute_difference_in_changes_between_members_as_percent_of_their_mean_size": 5.9}, "CCSD(T) on a cluster against r²SCAN+rVV10": {"on_each_member's_sign": {"agree": 2, "disagree": 0}, "on_each_pair's_order": {"agree": 1, "disagree": 0}, "mean_difference": 0.045, "mean_absolute_difference_as_percent_of_the_mean_size": 9.5, "mean_absolute_difference_in_changes_between_members_as_percent_of_their_mean_size": 5.9}, "RPBE against r²SCAN+rVV10": {"on_each_member's_sign": {"agree": 2, "disagree": 0}, "on_each_pair's_order": {"agree": 1, "disagree": 0}, "mean_difference": 0.34, "mean_absolute_difference_as_percent_of_the_mean_size": 71.6, "mean_absolute_difference_in_changes_between_members_as_percent_of_their_mean_size": 23.5}}}, {"quantity": "the reaction energy, in eV", "methods_and_checks": ["Plane-wave PAW DFT on slabs in the DFT code, with no zero-point terms. A learned potential proposed the structures, r²SCAN+rVV10 converged them, and any other method is a single point on those. Where 17 saddles from the same search were set against experiments, mostly for small molecules on silicon and metals, r²SCAN+rVV10's energy from the gas was off by 0.38 eV on average (70% of their mean size), and too low in 16. Against seven measured activation energies of eliminations from silanes, halodisilanes and germanes in the gas, r²SCAN+rVV10 with zero-point terms was off by 0.18 eV on average (8%), and missed our mark on the changes between like reactions (0.28 eV off, or about 100% of their mean size). On those molecules ωB97M-V (7%) and CCSD(T) (5%) met our marks. The highest step of one atom's removal didn't predict the measured activation energies of eight whole etches of Si and SiO₂, and missed our mark. Three of those, all by halogens or their atoms, had a stage for which no path to a stable product was found, and the other five were off by 0.8 eV on average (about 80%). RPBE has no dispersion term, so can put a state that dispersion binds, as it does a large adsorbed molecule, far too high. The methods' agreement is therefore also counted without it. A value “on a cluster” is a hybrid's on the slab, corrected to the named method on a cluster that is cut from it, and so isn't independent of that hybrid's."], "members": [{"member": "Ge", "note": "Its own record lists a doubt.", "r²SCAN+rVV10": -0.73, "CCSD(T) on a cluster": -0.64, "HSE06-D3(BJ)": -0.52, "rev-vdW-DF2": -0.61, "RPBE": -0.18, "ωB97M-V": -0.75}, {"member": "Si", "note": "Its own record lists a doubt.", "r²SCAN+rVV10": -1.59, "CCSD(T) on a cluster": -1.57, "HSE06-D3(BJ)": -1.38, "rev-vdW-DF2": -1.43, "RPBE": -0.97, "ωB97M-V": -1.64}], "agreement": {"margin": 0.03, "all methods but CCSD(T) on a cluster and RPBE": {"on_each_member's_sign": {"agree": 2, "disagree": 0}, "on_each_pair's_order": {"agree": 1, "disagree": 0}}, "all methods": {"on_each_member's_sign": {"agree": 2, "disagree": 0}, "on_each_pair's_order": {"agree": 1, "disagree": 0}}, "HSE06-D3(BJ) against r²SCAN+rVV10": {"on_each_member's_sign": {"agree": 2, "disagree": 0}, "on_each_pair's_order": {"agree": 1, "disagree": 0}, "mean_difference": 0.21, "mean_absolute_difference_as_percent_of_the_mean_size": 18.1, "mean_absolute_difference_in_changes_between_members_as_percent_of_their_mean_size": 0.0}, "rev-vdW-DF2 against r²SCAN+rVV10": {"on_each_member's_sign": {"agree": 2, "disagree": 0}, "on_each_pair's_order": {"agree": 1, "disagree": 0}, "mean_difference": 0.14, "mean_absolute_difference_as_percent_of_the_mean_size": 12.1, "mean_absolute_difference_in_changes_between_members_as_percent_of_their_mean_size": 4.7}, "ωB97M-V against r²SCAN+rVV10": {"on_each_member's_sign": {"agree": 2, "disagree": 0}, "on_each_pair's_order": {"agree": 1, "disagree": 0}, "mean_difference": -0.035, "mean_absolute_difference_as_percent_of_the_mean_size": 3.0, "mean_absolute_difference_in_changes_between_members_as_percent_of_their_mean_size": 3.5}, "CCSD(T) on a cluster against r²SCAN+rVV10": {"on_each_member's_sign": {"agree": 2, "disagree": 0}, "on_each_pair's_order": {"agree": 1, "disagree": 0}, "mean_difference": 0.055, "mean_absolute_difference_as_percent_of_the_mean_size": 4.7, "mean_absolute_difference_in_changes_between_members_as_percent_of_their_mean_size": 8.1}, "RPBE against r²SCAN+rVV10": {"on_each_member's_sign": {"agree": 2, "disagree": 0}, "on_each_pair's_order": {"agree": 1, "disagree": 0}, "mean_difference": 0.585, "mean_absolute_difference_as_percent_of_the_mean_size": 50.4, "mean_absolute_difference_in_changes_between_members_as_percent_of_their_mean_size": 8.1}}}]}